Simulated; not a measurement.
{"formula": "ZnSO4", "space_group": "Pnma", "property": "infrared spectrum", "method": {"name": "r²SCAN, from the harmonic vibrations at Γ and the Born charges", "program": "dft", "known_error": "In our tests of r²SCAN on 200 measured infrared and Raman lines of 41 crystals, half of the frequencies were within 1.6% and nine in ten within 7%, soft ones worst, but no intensity was compared with a measurement."}, "notes": ["By symmetry, the optical modes are 9Ag + 6B1g + 9B2g + 6B3g, seen in Raman spectra alone; 11B1u + 8B2u + 11B3u, seen in infrared spectra alone; and 9Au, seen in neither.", "The lines are at their harmonic, transverse frequencies, and a negative one is imaginary. Stability away from Γ wasn't calculated. Intensities are areas, averaged over directions and for a mole of the formula as it's written. A relative one has the largest as 100, and is null where symmetry forbids the line. Brackets give the direction of the field that is absorbed. Only the main shares of the kinetic energy are given. A line with no motion named may still stretch bonds.", "The remaining notes are on the crystal's structure and ground state.", "The gap in r²SCAN is typically 20 to 30% too narrow, by our tests."], "caution": "Some of these results are doubtful; see the notes after them.", "values": {"infrared_active_lines": 30, "strongest_line_cm-1": null, "as_calculated_for_the_unstable_structure": {"strongest_line_cm-1": 1108, "its_intensity_km_per_mol": 941, "total_intensity_km_per_mol": 4017, "highest_polar_longitudinal_frequency_cm-1": 1249, "lines": [{"frequency_cm-1": -43, "symmetry": "B2u (∥ b)", "relative_intensity": 3, "raman_active": false, "kinetic_energy": "Zn 91%"}, {"frequency_cm-1": -39, "symmetry": "Au", "relative_intensity": null, "raman_active": false, "kinetic_energy": "Zn 98%"}, {"frequency_cm-1": 68, "symmetry": "B3u (∥ a)", "relative_intensity": 0, "raman_active": false, "kinetic_energy": "Zn 60%, O 28%"}, {"frequency_cm-1": 97, "symmetry": "B3u (∥ a)", "relative_intensity": 10, "raman_active": false, "kinetic_energy": "O 49%, Zn 43%"}, {"frequency_cm-1": 98, "symmetry": "Au", "relative_intensity": null, "raman_active": false, "kinetic_energy": "Zn 81%, O 18%"}, {"frequency_cm-1": 108, "symmetry": "B3g", "relative_intensity": null, "raman_active": true, "kinetic_energy": "O 68%, S 32%", "motion": "shifts SO₄ groups"}, {"frequency_cm-1": 122, "symmetry": "B1u (∥ c)", "relative_intensity": 2, "raman_active": false, "kinetic_energy": "O 74%, Zn 20%", "motion": "turns SO₄ groups"}, {"frequency_cm-1": 132, "symmetry": "Au", "relative_intensity": null, "raman_active": false, "kinetic_energy": "Zn 64%, O 35%"}, {"frequency_cm-1": 134, "symmetry": "B1u (∥ c)", "relative_intensity": 8, "raman_active": false, "kinetic_energy": "Zn 81%, O 16%"}, {"frequency_cm-1": 136, "symmetry": "B2u (∥ b)", "relative_intensity": 9, "raman_active": false, "kinetic_energy": "Zn 55%, O 37%"}, {"frequency_cm-1": 148, "symmetry": "Ag", "relative_intensity": null, "raman_active": true, "kinetic_energy": "O 72%, S 28%", "motion": "shifts SO₄ groups"}, {"frequency_cm-1": 151, "symmetry": "B2u (∥ b)", "relative_intensity": 0, "raman_active": false, "kinetic_energy": "Zn 70%, O 29%"}, {"frequency_cm-1": 157, "symmetry": "B2g", "relative_intensity": null, "raman_active": true, "kinetic_energy": "O 100%", "motion": "turns SO₄ groups"}, {"frequency_cm-1": 159, "symmetry": "B1g", "relative_intensity": null, "raman_active": true, "kinetic_energy": "O 73%, S 27%", "motion": "shifts SO₄ groups"}, {"frequency_cm-1": 164, "symmetry": "Au", "relative_intensity": null, "raman_active": false, "kinetic_energy": "O 73%, S 27%", "motion": "shifts SO₄ groups"}, {"frequency_cm-1": 175, "symmetry": "B1u (∥ c)", "relative_intensity": 3, "raman_active": false, "kinetic_energy": "O 46%, Zn 42%"}, {"frequency_cm-1": 183, "symmetry": "B2g", "relative_intensity": null, "raman_active": true, "kinetic_energy": "O 70%, S 30%", "motion": "shifts SO₄ groups"}, {"frequency_cm-1": 192, "symmetry": "Ag", "relative_intensity": null, "raman_active": true, "kinetic_energy": "O 73%, S 27%", "motion": "shifts SO₄ groups"}, {"frequency_cm-1": 202, "symmetry": "Au", "relative_intensity": null, "raman_active": false, "kinetic_energy": "O 77%, Zn 20%", "motion": "turns SO₄ groups"}, {"frequency_cm-1": 209, "symmetry": "B3u (∥ a)", "relative_intensity": 8, "raman_active": false, "kinetic_energy": "Zn 53%, O 44%"}, {"frequency_cm-1": 211, "symmetry": "B1u (∥ c)", "relative_intensity": 1, "raman_active": false, "kinetic_energy": "Zn 58%, O 34%"}, {"frequency_cm-1": 214, "symmetry": "Ag", "relative_intensity": null, "raman_active": true, "kinetic_energy": "O 97%", "motion": "turns SO₄ groups"}, {"frequency_cm-1": 217, "symmetry": "B2u (∥ b)", "relative_intensity": 0, "raman_active": false, "kinetic_energy": "O 87%", "motion": "turns SO₄ groups"}, {"frequency_cm-1": 220, "symmetry": "B1g", "relative_intensity": null, "raman_active": true, "kinetic_energy": "O 99%", "motion": "turns SO₄ groups"}, {"frequency_cm-1": 229, "symmetry": "B3u (∥ a)", "relative_intensity": 0, "raman_active": false, "kinetic_energy": "Zn 50%, O 47%"}, {"frequency_cm-1": 229, "symmetry": "B3g", "relative_intensity": null, "raman_active": true, "kinetic_energy": "O 98%", "motion": "turns SO₄ groups"}, {"frequency_cm-1": 261, "symmetry": "B2g", "relative_intensity": null, "raman_active": true, "kinetic_energy": "O 67%, S 33%", "motion": "shifts SO₄ groups"}, {"frequency_cm-1": 268, "symmetry": "B3g", "relative_intensity": null, "raman_active": true, "kinetic_energy": "O 100%", "motion": "turns SO₄ groups"}, {"frequency_cm-1": 304, "symmetry": "B3u (∥ a)", "relative_intensity": 6, "raman_active": false, "kinetic_energy": "Zn 45%, O 44%"}, {"frequency_cm-1": 311, "symmetry": "B1u (∥ c)", "relative_intensity": 6, "raman_active": false, "kinetic_energy": "Zn 49%, O 39%"}, {"frequency_cm-1": 323, "symmetry": "Au", "relative_intensity": null, "raman_active": false, "kinetic_energy": "O 66%, Zn 33%", "motion": "stretches Zn–O"}, {"frequency_cm-1": 331, "symmetry": "B1g", "relative_intensity": null, "raman_active": true, "kinetic_energy": "O 90%", "motion": "turns SO₄ groups"}, {"frequency_cm-1": 336, "symmetry": "B2u (∥ b)", "relative_intensity": 8, "raman_active": false, "kinetic_energy": "O 71%, Zn 28%", "motion": "turns SO₄ groups"}, {"frequency_cm-1": 433, "symmetry": "Ag", "relative_intensity": null, "raman_active": true, "kinetic_energy": "O 99%", "motion": "bends SO₄ groups"}, {"frequency_cm-1": 457, "symmetry": "B3u (∥ a)", "relative_intensity": 1, "raman_active": false, "kinetic_energy": "O 91%", "motion": "bends SO₄ groups"}, {"frequency_cm-1": 460, "symmetry": "B2g", "relative_intensity": null, "raman_active": true, "kinetic_energy": "O 99%", "motion": "bends SO₄ groups"}, {"frequency_cm-1": 466, "symmetry": "B1u (∥ c)", "relative_intensity": 2, "raman_active": false, "kinetic_energy": "O 91%", "motion": "bends SO₄ groups"}, {"frequency_cm-1": 480, "symmetry": "B2u (∥ b)", "relative_intensity": 0, "raman_active": false, "kinetic_energy": "O 99%", "motion": "bends SO₄ groups"}, {"frequency_cm-1": 481, "symmetry": "B1g", "relative_intensity": null, "raman_active": true, "kinetic_energy": "O 99%", "motion": "bends SO₄ groups"}, {"frequency_cm-1": 482, "symmetry": "Au", "relative_intensity": null, "raman_active": false, "kinetic_energy": "O 96%", "motion": "bends SO₄ groups"}, {"frequency_cm-1": 492, "symmetry": "B3g", "relative_intensity": null, "raman_active": true, "kinetic_energy": "O 100%", "motion": "bends SO₄ groups"}, {"frequency_cm-1": 581, "symmetry": "B2g", "relative_intensity": null, "raman_active": true, "kinetic_energy": "O 79%, S 21%", "motion": "bends SO₄ groups"}, {"frequency_cm-1": 584, "symmetry": "Ag", "relative_intensity": null, "raman_active": true, "kinetic_energy": "O 75%, S 25%", "motion": "bends SO₄ groups"}, {"frequency_cm-1": 584, "symmetry": "B1u (∥ c)", "relative_intensity": 8, "raman_active": false, "kinetic_energy": "O 75%, S 25%", "motion": "bends SO₄ groups"}, {"frequency_cm-1": 586, "symmetry": "B3u (∥ a)", "relative_intensity": 0, "raman_active": false, "kinetic_energy": "O 76%, S 23%", "motion": "bends SO₄ groups"}, {"frequency_cm-1": 590, "symmetry": "Ag", "relative_intensity": null, "raman_active": true, "kinetic_energy": "O 73%, S 27%", "motion": "bends SO₄ groups"}, {"frequency_cm-1": 592, "symmetry": "B3u (∥ a)", "relative_intensity": 5, "raman_active": false, "kinetic_energy": "O 70%, S 29%", "motion": "bends SO₄ groups"}, {"frequency_cm-1": 599, "symmetry": "B1u (∥ c)", "relative_intensity": 0, "raman_active": false, "kinetic_energy": "O 73%, S 26%", "motion": "bends SO₄ groups"}, {"frequency_cm-1": 601, "symmetry": "B2g", "relative_intensity": null, "raman_active": true, "kinetic_energy": "O 75%, S 25%", "motion": "bends SO₄ groups"}, {"frequency_cm-1": 668, "symmetry": "B3g", "relative_intensity": null, "raman_active": true, "kinetic_energy": "O 75%, S 25%", "motion": "bends SO₄ groups"}, {"frequency_cm-1": 673, "symmetry": "B2u (∥ b)", "relative_intensity": 17, "raman_active": false, "kinetic_energy": "O 71%, S 27%", "motion": "bends SO₄ groups"}, {"frequency_cm-1": 678, "symmetry": "B1g", "relative_intensity": null, "raman_active": true, "kinetic_energy": "O 82%, S 18%", "motion": "bends SO₄ groups"}, {"frequency_cm-1": 687, "symmetry": "Au", "relative_intensity": null, "raman_active": false, "kinetic_energy": "O 77%, S 21%", "motion": "bends SO₄ groups"}, {"frequency_cm-1": 975, "symmetry": "Ag", "relative_intensity": null, "raman_active": true, "kinetic_energy": "O 68%, S 32%", "motion": "stretches S–O antisymmetrically"}, {"frequency_cm-1": 980, "symmetry": "B1u (∥ c)", "relative_intensity": 8, "raman_active": false, "kinetic_energy": "O 86%", "motion": "stretches S–O"}, {"frequency_cm-1": 981, "symmetry": "B3u (∥ a)", "relative_intensity": 49, "raman_active": false, "kinetic_energy": "O 80%, S 19%", "motion": "stretches S–O"}, {"frequency_cm-1": 985, "symmetry": "B2g", "relative_intensity": null, "raman_active": true, "kinetic_energy": "O 94%", "motion": "stretches S–O"}, {"frequency_cm-1": 1024, "symmetry": "Ag", "relative_intensity": null, "raman_active": true, "kinetic_energy": "O 78%, S 22%", "motion": "stretches S–O"}, {"frequency_cm-1": 1038, "symmetry": "B3u (∥ a)", "relative_intensity": 62, "raman_active": false, "kinetic_energy": "O 68%, S 32%", "motion": "stretches S–O antisymmetrically"}, {"frequency_cm-1": 1064, "symmetry": "B1u (∥ c)", "relative_intensity": 13, "raman_active": false, "kinetic_energy": "O 63%, S 37%", "motion": "stretches S–O antisymmetrically"}, {"frequency_cm-1": 1087, "symmetry": "Ag", "relative_intensity": null, "raman_active": true, "kinetic_energy": "O 65%, S 35%", "motion": "stretches S–O antisymmetrically"}, {"frequency_cm-1": 1089, "symmetry": "B2g", "relative_intensity": null, "raman_active": true, "kinetic_energy": "O 57%, S 43%", "motion": "stretches S–O antisymmetrically"}, {"frequency_cm-1": 1108, "symmetry": "B1u (∥ c)", "relative_intensity": 100, "raman_active": false, "kinetic_energy": "O 64%, S 36%", "motion": "stretches S–O antisymmetrically"}, {"frequency_cm-1": 1131, "symmetry": "B3u (∥ a)", "relative_intensity": 12, "raman_active": false, "kinetic_energy": "O 62%, S 38%", "motion": "stretches S–O antisymmetrically"}, {"frequency_cm-1": 1157, "symmetry": "B2u (∥ b)", "relative_intensity": 83, "raman_active": false, "kinetic_energy": "O 61%, S 39%", "motion": "stretches S–O antisymmetrically"}, {"frequency_cm-1": 1181, "symmetry": "Au", "relative_intensity": null, "raman_active": false, "kinetic_energy": "O 58%, S 42%", "motion": "stretches S–O antisymmetrically"}, {"frequency_cm-1": 1183, "symmetry": "B3g", "relative_intensity": null, "raman_active": true, "kinetic_energy": "O 59%, S 41%", "motion": "stretches S–O antisymmetrically"}, {"frequency_cm-1": 1186, "symmetry": "B2g", "relative_intensity": null, "raman_active": true, "kinetic_energy": "O 60%, S 40%", "motion": "stretches S–O antisymmetrically"}, {"frequency_cm-1": 1213, "symmetry": "B1g", "relative_intensity": null, "raman_active": true, "kinetic_energy": "O 57%, S 43%", "motion": "stretches S–O antisymmetrically"}]}}, "structure": {"cell": {"a": 8.615, "b": 6.678, "c": 4.763}, "sites": [["Zn", "4a", 0, 0, 0], ["S", "4c", 0.1785, 0.25, 0.4709], ["O", "4c", 0.1261, 0.25, 0.7676], ["O", "4c", 0.353, 0.25, 0.453], ["O", "8d", 0.125, 0.0663, 0.3331]], "relaxed_in": "r²SCAN", "starting_structure": "a measured one from the Crystallography Open Database"}, "ground_state": {"method": "r²SCAN", "program": "dft", "energy_above_hull_meV_per_atom": 0, "magnetic_order": "none"}, "notes_on_the_results": {"notes": ["The second strongest line, at 1157 cm⁻¹, is 83% as strong as the strongest, so a small error could make them change places. No line or strength counts as a value, since the structure is unstable.", "The Born charges, as means over directions and each element's atoms, are 2.53 for Zn, 3.88 for S and −1.60 for O.", "An imaginary frequency means that in r²SCAN the crystal would distort along that vibration. Moving the atoms along the vibration at 43i cm⁻¹ would lower the space group to Pna2_1."]}, "run_times": {"this_property": ["r²SCAN DFPT Γ-point phonons, permittivity and Born charges with their ground state (24 atoms, 36 k-points, further k-points of its own for the field's response): 46 s on 16 vCPUs (AMD EPYC)."]}}